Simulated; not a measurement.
{"material": "amorphous La₀.₉Tm₀.₁O₁.₅ on 4H-SiC", "family": "amorphous insulators on GaN and silicon carbide", "design": {"channel": "4H-SiC", "host": "La", "guest": "Tm", "share": 0.1, "nitrogen": 0}, "what": "one periodic stack of partly crystallised La₀.₉Tm₀.₁O₁.₅ and 4H-SiC(0001), with two interfaces", "formula": "La31Tm3C120H24O63Si120", "method": "Quenched from the melt with the learned potential PET-MAD, and partly relaxed in r²SCAN (our DFT code) with the channel's inner planes held. The barriers use this stack's line-up, HSE06 edges for the channel, and dielectric-dependent PBE0 edges for the vibrating glass. The channel is two mirrored halves, whose backs are capped with hydrogen and face each other across a gap.", "check_against_measurements": {"summary": "Barriers for holes were compared with 18 photoemission values from three groups, mostly of simple oxides on GaN. A change of insulator within one group's values was 0.63 eV off, against 1.03 eV for predicting no change, but among the metal oxides alone it was hardly better than predicting no change. Barriers for electrons failed the same check (1.6 eV off, no better than no change), and oxynitrides, the interface's own dipole and the other properties are unchecked.", "properties": {"barrier for holes": {"bar": "missed, with an error in a change of 0.63 eV, where 0.5 was allowed and predicting no change gives 1.03", "least_change_taken_as_resolved": "0.65 eV"}}, "failed": {"barrier for electrons": "an error in a change of 1.63 eV, against a bar of 0.50 and 1.60 for predicting no change"}}, "known_limit": "Against 12 measured cases on GaN and SiC, ten of this method's conduction edges were within about 0.8 eV, as often high as low. MgO's was about 3 eV too low, and that of an oxide of Al and Ti 1.5 eV too high. So a change in the barrier for electrons between insulators was no better than predicting none. Where our DFT code holds a lanthanide's 4f shell in the core, it uses pslibrary's PAW files with an added f projector. That projector was set by agreement with VASP, so a repeat in VASP isn't wholly independent.", "caveats": ["The learned potential treated Tm as Lu. DFT has Tm with its 4f shell in the core, so the edges leave out any 4f levels.", "By our own rule, a cell is partly crystallised if its cations' strongest Bragg peak is over half a perfect crystal's. Glassy ones have 0.15 to 0.4 of it, and some lie between.", "The hybrid's gaps of these glasses can miss those of real films by about 2 eV either way. Silica's is 9.9 eV against a measured 8.9 (Afanas'ev and Stesmans, 2000), and MgO's barriers on GaN are 2.3 eV for holes and 0.1 for electrons, against a measured 1.2 and 2.8 (Supardan and colleagues, 2019)."], "caution": "Some of these results are doubtful; see the notes after them.", "quench_ps": 13.8, "partly_crystallised": true, "strongest_bragg_peak_of_the_cations": 0.585, "barriers_ev": {"electrons": -0.487, "holes": 2.429}, "r2scan_gap_at_one_k_point_ev": 1.27, "largest_force_left_ev_angstrom": 0.201, "structure_from_learned_potential": {"lattice_angstrom": [[9.228, 5.328, 0.0], [-9.228, 5.328, 0.0], [0.0, 0.0, 46.342]], "sites_fractional": [["Si", 0.0022, 0.5007, 0.5928], ["Si", 0.1704, 0.8367, 0.5925], ["Si", 0.9908, 0.9931, 0.5909], ["Si", 0.1678, 0.3318, 0.5922], ["Si", 0.3318, 0.6662, 0.5915], ["Si", 0.3334, 0.1691, 0.5934], ["Si", 0.5033, 0.5072, 0.5937], ["Si", 0.6601, 0.839, 0.5903], ["Si", 0.505, 0.0125, 0.5905], ["Si", 0.6726, 0.3358, 0.5934], ["Si", 0.8324, 0.6678, 0.5914], ["Si", 0.8371, 0.1673, 0.5904], ["C", 0.1663, 0.6677, 0.5785], ["C", 0.3339, 0.0047, 0.5783], ["C", 0.1639, 0.1633, 0.579], ["C", 0.3347, 0.5003, 0.5786], ["C", 0.4944, 0.837, 0.5774], ["C", 0.5028, 0.3369, 0.5802], ["C", 0.6667, 0.6715, 0.5783], ["C", 0.8304, 0.9992, 0.5766], ["C", 0.6726, 0.1729, 0.5772], ["C", 0.8355, 0.5018, 0.5788], ["C", 0.0009, 0.8322, 0.5781], ["C", 0.0038, 0.3361, 0.5781], ["Si", 0.1663, 0.6667, 0.5374], ["Si", 0.333, 0.0009, 0.5374], ["Si", 0.1663, 0.166, 0.5376], ["Si", 0.3337, 0.4998, 0.5375], ["Si", 0.4986, 0.8339, 0.5369], ["Si", 0.5005, 0.334, 0.5382], ["Si", 0.6664, 0.6672, 0.5374], ["Si", 0.8328, 0.9997, 0.5365], ["Si", 0.6677, 0.1682, 0.5369], ["Si", 0.8336, 0.4999, 0.5376], ["Si", 0.0003, 0.8329, 0.5372], ["Si", 0.0009, 0.3342, 0.5373], ["C", 0.1667, 0.5, 0.5236], ["C", 0.3333, 0.8333, 0.5236], ["C", 0.1667, 1.0, 0.5236], ["C", 0.3333, 0.3333, 0.5236], ["C", 0.5, 0.6667, 0.5236], ["C", 0.5, 0.1667, 0.5236], ["C", 0.6667, 0.5, 0.5236], ["C", 0.8333, 0.8333, 0.5236], ["C", 0.6667, 1.0, 0.5236], ["C", 0.8333, 0.3333, 0.5236], ["C", 0.0, 0.6667, 0.5236], ["C", 0.0, 0.1667, 0.5236], ["Si", 0.1667, 0.5, 0.4827], ["Si", 0.3333, 0.8333, 0.4827], ["Si", 0.1667, 1.0, 0.4827], ["Si", 0.3333, 0.3333, 0.4827], ["Si", 0.5, 0.6667, 0.4827], ["Si", 0.5, 0.1667, 0.4827], ["Si", 0.6667, 0.5, 0.4827], ["Si", 0.8333, 0.8333, 0.4827], ["Si", 0.6667, 1.0, 0.4827], ["Si", 0.8333, 0.3333, 0.4827], ["Si", 0.0, 0.6667, 0.4827], ["Si", 0.0, 0.1667, 0.4827], ["C", 0.1667, 0.6667, 0.4691], ["C", 0.3333, 0.0, 0.4691], ["C", 0.1667, 0.1667, 0.4691], ["C", 0.3333, 0.5, 0.4691], ["C", 0.5, 0.8333, 0.4691], ["C", 0.5, 0.3333, 0.4691], ["C", 0.6667, 0.6667, 0.4691], ["C", 0.8333, 0.0, 0.4691], ["C", 0.6667, 0.1667, 0.4691], ["C", 0.8333, 0.5, 0.4691], ["C", 0.0, 0.8333, 0.4691], ["C", 0.0, 0.3333, 0.4691], ["Si", 0.1667, 0.6667, 0.4283], ["Si", 0.3333, 0.0, 0.4283], ["Si", 0.1667, 0.1667, 0.4283], ["Si", 0.3333, 0.5, 0.4283], ["Si", 0.5, 0.8333, 0.4283], ["Si", 0.5, 0.3333, 0.4283], ["Si", 0.6667, 0.6667, 0.4283], ["Si", 0.8333, 0.0, 0.4283], ["Si", 0.6667, 0.1667, 0.4283], ["Si", 0.8333, 0.5, 0.4283], ["Si", 0.0, 0.8333, 0.4283], ["Si", 0.0, 0.3333, 0.4283], ["C", 1.0, 0.5, 0.4149], ["C", 0.1667, 0.8333, 0.4149], ["C", 0.0, 0.0, 0.4149], ["C", 0.1667, 0.3333, 0.4149], ["C", 0.3333, 0.6667, 0.4149], ["C", 0.3333, 0.1667, 0.4149], ["C", 0.5, 0.5, 0.4149], ["C", 0.6667, 0.8333, 0.4149], ["C", 0.5, 1.0, 0.4149], ["C", 0.6667, 0.3333, 0.4149], ["C", 0.8333, 0.6667, 0.4149], ["C", 0.8333, 0.1667, 0.4149], ["Si", 1.0, 0.5, 0.374], ["Si", 0.1667, 0.8333, 0.374], ["Si", 0.0, 0.0, 0.374], ["Si", 0.1667, 0.3333, 0.374], ["Si", 0.3333, 0.6667, 0.374], ["Si", 0.3333, 0.1667, 0.374], ["Si", 0.5, 0.5, 0.374], ["Si", 0.6667, 0.8333, 0.374], ["Si", 0.5, 1.0, 0.374], ["Si", 0.6667, 0.3333, 0.374], ["Si", 0.8333, 0.6667, 0.374], ["Si", 0.8333, 0.1667, 0.374], ["C", 0.1667, 0.6667, 0.3604], ["C", 0.3333, 0.0, 0.3604], ["C", 0.1667, 0.1667, 0.3604], ["C", 0.3333, 0.5, 0.3604], ["C", 0.5, 0.8333, 0.3604], ["C", 0.5, 0.3333, 0.3604], ["C", 0.6667, 0.6667, 0.3604], ["C", 0.8333, 0.0, 0.3604], ["C", 0.6667, 0.1667, 0.3604], ["C", 0.8333, 0.5, 0.3604], ["C", 0.0, 0.8333, 0.3604], ["C", 0.0, 0.3333, 0.3604], ["H", 0.1667, 0.6667, 0.3373], ["H", 0.3333, 0.0, 0.3373], ["H", 0.1667, 0.1667, 0.3373], ["H", 0.3333, 0.5, 0.3373], ["H", 0.5, 0.8333, 0.3373], ["H", 0.5, 0.3333, 0.3373], ["H", 0.6667, 0.6667, 0.3373], ["H", 0.8333, 0.0, 0.3373], ["H", 0.6667, 0.1667, 0.3373], ["H", 0.8333, 0.5, 0.3373], ["H", 0.0, 0.8333, 0.3373], ["H", 0.0, 0.3333, 0.3373], ["Si", 0.9994, 0.4988, 0.9974], ["Si", 0.1665, 0.8333, 0.9976], ["Si", 0.9955, 0.9943, 0.0004], ["Si", 0.1656, 0.3303, 0.9993], ["Si", 0.3308, 0.6679, 0.0005], ["Si", 0.3342, 0.1666, 0.9985], ["Si", 0.4953, 0.5017, 0.9994], ["Si", 0.6648, 0.8317, 0.0045], ["Si", 0.5041, 0.0015, 0.0007], ["Si", 0.6701, 0.3296, 1.0], ["Si", 0.8293, 0.6636, 0.9985], ["Si", 0.8324, 0.1608, 0.9997], ["C", 0.1634, 0.6662, 0.013], ["C", 0.3335, 0.9996, 0.0127], ["C", 0.1655, 0.1634, 0.0131], ["C", 0.33, 0.4993, 0.0137], ["C", 0.4981, 0.8322, 0.0148], ["C", 0.5012, 0.3345, 0.0124], ["C", 0.6645, 0.6635, 0.014], ["C", 0.8328, 0.9979, 0.0151], ["C", 0.6693, 0.1656, 0.0146], ["C", 0.834, 0.4996, 0.0128], ["C", 0.9982, 0.8292, 0.0129], ["C", 0.9989, 0.3317, 0.0125], ["Si", 0.1654, 0.6664, 0.0537], ["Si", 0.3329, 0.9998, 0.0537], ["Si", 0.1667, 0.1661, 0.0539], ["Si", 0.3324, 0.4996, 0.0542], ["Si", 0.4997, 0.8332, 0.055], ["Si", 0.5001, 0.3335, 0.0536], ["Si", 0.6665, 0.666, 0.0546], ["Si", 0.8333, 0.9998, 0.0551], ["Si", 0.6674, 0.1669, 0.0546], ["Si", 0.834, 0.5003, 0.0536], ["Si", 0.0001, 0.8322, 0.0537], ["Si", 0.9998, 0.3335, 0.0536], ["C", 0.1667, 0.5, 0.0678], ["C", 0.3333, 0.8333, 0.0678], ["C", 0.1667, 1.0, 0.0678], ["C", 0.3333, 0.3333, 0.0678], ["C", 0.5, 0.6667, 0.0678], ["C", 0.5, 0.1667, 0.0678], ["C", 0.6667, 0.5, 0.0678], ["C", 0.8333, 0.8333, 0.0678], ["C", 0.6667, 1.0, 0.0678], ["C", 0.8333, 0.3333, 0.0678], ["C", 0.0, 0.6667, 0.0678], ["C", 0.0, 0.1667, 0.0678], ["Si", 0.1667, 0.5, 0.1087], ["Si", 0.3333, 0.8333, 0.1087], ["Si", 0.1667, 1.0, 0.1087], ["Si", 0.3333, 0.3333, 0.1087], ["Si", 0.5, 0.6667, 0.1087], ["Si", 0.5, 0.1667, 0.1087], ["Si", 0.6667, 0.5, 0.1087], ["Si", 0.8333, 0.8333, 0.1087], ["Si", 0.6667, 1.0, 0.1087], ["Si", 0.8333, 0.3333, 0.1087], ["Si", 0.0, 0.6667, 0.1087], ["Si", 0.0, 0.1667, 0.1087], ["C", 0.1667, 0.6667, 0.1223], ["C", 0.3333, 0.0, 0.1223], ["C", 0.1667, 0.1667, 0.1223], ["C", 0.3333, 0.5, 0.1223], ["C", 0.5, 0.8333, 0.1223], ["C", 0.5, 0.3333, 0.1223], ["C", 0.6667, 0.6667, 0.1223], ["C", 0.8333, 0.0, 0.1223], ["C", 0.6667, 0.1667, 0.1223], ["C", 0.8333, 0.5, 0.1223], ["C", 0.0, 0.8333, 0.1223], ["C", 0.0, 0.3333, 0.1223], ["Si", 0.1667, 0.6667, 0.163], ["Si", 0.3333, 0.0, 0.163], ["Si", 0.1667, 0.1667, 0.163], ["Si", 0.3333, 0.5, 0.163], ["Si", 0.5, 0.8333, 0.163], ["Si", 0.5, 0.3333, 0.163], ["Si", 0.6667, 0.6667, 0.163], ["Si", 0.8333, 0.0, 0.163], ["Si", 0.6667, 0.1667, 0.163], ["Si", 0.8333, 0.5, 0.163], ["Si", 0.0, 0.8333, 0.163], ["Si", 0.0, 0.3333, 0.163], ["C", 1.0, 0.5, 0.1765], ["C", 0.1667, 0.8333, 0.1765], ["C", 0.0, 0.0, 0.1765], ["C", 0.1667, 0.3333, 0.1765], ["C", 0.3333, 0.6667, 0.1765], ["C", 0.3333, 0.1667, 0.1765], ["C", 0.5, 0.5, 0.1765], ["C", 0.6667, 0.8333, 0.1765], ["C", 0.5, 1.0, 0.1765], ["C", 0.6667, 0.3333, 0.1765], ["C", 0.8333, 0.6667, 0.1765], ["C", 0.8333, 0.1667, 0.1765], ["Si", 1.0, 0.5, 0.2173], ["Si", 0.1667, 0.8333, 0.2173], ["Si", 0.0, 0.0, 0.2173], ["Si", 0.1667, 0.3333, 0.2173], ["Si", 0.3333, 0.6667, 0.2173], ["Si", 0.3333, 0.1667, 0.2173], ["Si", 0.5, 0.5, 0.2173], ["Si", 0.6667, 0.8333, 0.2173], ["Si", 0.5, 1.0, 0.2173], ["Si", 0.6667, 0.3333, 0.2173], ["Si", 0.8333, 0.6667, 0.2173], ["Si", 0.8333, 0.1667, 0.2173], ["C", 0.1667, 0.6667, 0.2309], ["C", 0.3333, 0.0, 0.2309], ["C", 0.1667, 0.1667, 0.2309], ["C", 0.3333, 0.5, 0.2309], ["C", 0.5, 0.8333, 0.2309], ["C", 0.5, 0.3333, 0.2309], ["C", 0.6667, 0.6667, 0.2309], ["C", 0.8333, 0.0, 0.2309], ["C", 0.6667, 0.1667, 0.2309], ["C", 0.8333, 0.5, 0.2309], ["C", 0.0, 0.8333, 0.2309], ["C", 0.0, 0.3333, 0.2309], ["H", 0.1667, 0.6667, 0.254], ["H", 0.3333, 0.0, 0.254], ["H", 0.1667, 0.1667, 0.254], ["H", 0.3333, 0.5, 0.254], ["H", 0.5, 0.8333, 0.254], ["H", 0.5, 0.3333, 0.254], ["H", 0.6667, 0.6667, 0.254], ["H", 0.8333, 0.0, 0.254], ["H", 0.6667, 0.1667, 0.254], ["H", 0.8333, 0.5, 0.254], ["H", 0.0, 0.8333, 0.254], ["H", 0.0, 0.3333, 0.254], ["La", 0.0005, 0.6833, 0.6601], ["O", 0.727, 0.6183, 0.825], ["O", 0.0696, 0.2899, 0.9081], ["La", 0.4243, 0.9825, 0.7945], ["O", 0.5962, 0.2324, 0.698], ["O", 0.5212, 0.0009, 0.9665], ["La", 0.1834, 0.6806, 0.7301], ["O", 0.1886, 0.6693, 0.908], ["La", 0.5532, 0.3747, 0.7945], ["La", 0.5485, 0.3771, 0.9354], ["O", 0.638, 0.8489, 0.6251], ["O", 0.1666, 0.8354, 0.9622], ["O", 0.2198, 0.7408, 0.6836], ["O", 0.0386, 0.4535, 0.7585], ["La", 0.3944, 0.8853, 0.9284], ["O", 0.8127, 0.6589, 0.9636], ["La", 0.3268, 0.1133, 0.861], ["O", 0.2735, 0.5303, 0.7148], ["La", 0.7765, 0.434, 0.7258], ["Tm", 0.8317, 0.2539, 0.7837], ["La", 0.8461, 0.2837, 0.9275], ["O", 0.4, 0.9273, 0.7426], ["O", 0.9255, 0.8824, 0.9075], ["O", 0.3927, 0.7543, 0.8077], ["La", 0.1216, 0.113, 0.6584], ["O", 0.6684, 0.0437, 0.8025], ["O", 0.8965, 0.8626, 0.7885], ["O", 0.7292, 0.8945, 0.8476], ["La", 0.2099, 0.7214, 0.8572], ["La", 0.9775, 0.6786, 0.9274], ["O", 0.3277, 0.6593, 0.6271], ["O", 0.5188, 0.0437, 0.6253], ["O", 0.3456, 0.1519, 0.7803], ["La", 0.2202, 0.5052, 0.7952], ["O", 0.0221, 0.2418, 0.6816], ["O", 0.1796, 0.8387, 0.628], ["O", 0.1935, 0.5015, 0.8447], ["O", 0.8321, 0.2718, 0.8685], ["La", 0.6393, 0.0392, 0.8613], ["O", 0.8472, 0.1631, 0.625], ["O", 0.9511, 0.4727, 0.6915], ["O", 0.6779, 0.3171, 0.9651], ["O", 0.6768, 0.574, 0.6955], ["Tm", 0.8819, 0.65, 0.7892], ["O", 0.9774, 0.6728, 0.8692], ["La", 0.5218, 0.3575, 0.6599], ["La", 0.8926, 0.8523, 0.7325], ["O", 0.6275, 0.2515, 0.7621], ["O", 0.3933, 0.9477, 0.8771], ["La", 0.1092, 0.0769, 0.7949], ["O", 0.5016, 0.7353, 0.9175], ["O", 0.3959, 0.4635, 0.7758], ["La", 0.9094, 0.8462, 0.8582], ["O", 0.9758, 0.9833, 0.9658], ["La", 0.6453, 0.8, 0.8016], ["La", 0.0432, 0.2727, 0.8583], ["Tm", 0.625, 0.988, 0.7292], ["O", 0.5145, 0.5234, 0.6292], ["O", 0.8306, 0.158, 0.7416], ["O", 0.6857, 0.338, 0.6291], ["O", 0.4898, 0.5138, 0.9644], ["O", 0.989, 0.7077, 0.7463], ["O", 0.3334, 0.6821, 0.966], ["O", 0.1709, 0.3247, 0.6277], ["O", 0.0304, 0.2524, 0.8019], ["O", 0.7003, 0.5599, 0.7608], ["La", 0.4957, 0.5569, 0.7291], ["O", 0.7639, 0.4509, 0.9084], ["O", 0.9652, 0.8782, 0.6843], ["O", 0.0075, 0.4998, 0.6286], ["O", 0.6381, 0.8085, 0.7458], ["O", 0.3382, 0.1747, 0.9633], ["O", 0.9969, 0.4964, 0.9621], ["La", 0.4288, 0.8662, 0.655], ["O", 0.8282, 0.6673, 0.627], ["O", 0.6425, 0.9478, 0.686], ["O", 0.171, 0.3279, 0.9644], ["La", 0.738, 0.7806, 0.6575], ["O", 0.9628, 0.9693, 0.626], ["La", 0.7724, 0.4476, 0.8566], ["La", 0.1748, 0.4831, 0.6617], ["La", 0.0779, 0.2827, 0.7289], ["O", 0.207, 0.9089, 0.8242], ["O", 0.3466, 0.2973, 0.7007], ["La", 0.1362, 0.1313, 0.9318], ["O", 0.3556, 0.2449, 0.9023], ["O", 0.0992, 0.0893, 0.8487], ["O", 0.5435, 0.2282, 0.8372], ["O", 0.8449, 0.4441, 0.8063], ["O", 0.3317, 0.1754, 0.6293], ["O", 0.6839, 0.0434, 0.9104], ["La", 0.2806, 0.5247, 0.9294], ["La", 0.7287, 0.8788, 0.936], ["O", 0.8298, 0.1376, 0.9652], ["La", 0.7851, 0.2252, 0.6634], ["La", 0.3727, 0.1375, 0.7301], ["O", 0.1025, 0.0747, 0.7423]]}, "structure_after_r2scan": {"lattice_angstrom": [[9.228, 5.328, 0.0], [-9.228, 5.328, 0.0], [0.0, 0.0, 46.342]], "sites_fractional": [["Si", 0.0017, 0.5005, 0.5921], ["Si", 0.1706, 0.8365, 0.592], ["Si", 0.9924, 0.9938, 0.5908], ["Si", 0.1674, 0.3318, 0.5916], ["Si", 0.3309, 0.6649, 0.5907], ["Si", 0.3354, 0.1702, 0.593], ["Si", 0.5018, 0.5062, 0.5924], ["Si", 0.6601, 0.8374, 0.5898], ["Si", 0.5051, 0.0114, 0.5902], ["Si", 0.6722, 0.3352, 0.5926], ["Si", 0.832, 0.6675, 0.5915], ["Si", 0.8371, 0.1663, 0.5899], ["C", 0.1661, 0.6675, 0.5781], ["C", 0.3346, 0.0048, 0.5782], ["C", 0.1649, 0.1638, 0.5788], ["C", 0.3337, 0.4997, 0.578], ["C", 0.4943, 0.8361, 0.5772], ["C", 0.5032, 0.3369, 0.5795], ["C", 0.6668, 0.6708, 0.578], ["C", 0.8309, 0.9984, 0.5765], ["C", 0.6724, 0.1719, 0.577], ["C", 0.835, 0.5018, 0.5786], ["C", 0.0009, 0.8321, 0.5781], ["C", 0.0031, 0.3356, 0.5778], ["Si", 0.1663, 0.6667, 0.5373], ["Si", 0.3331, 0.0008, 0.5373], ["Si", 0.1663, 0.1658, 0.5376], ["Si", 0.3334, 0.4997, 0.5372], ["Si", 0.4985, 0.8338, 0.5368], ["Si", 0.5006, 0.3339, 0.5379], ["Si", 0.6666, 0.6672, 0.5372], ["Si", 0.8329, 0.9995, 0.5365], ["Si", 0.6678, 0.168, 0.5368], ["Si", 0.8336, 0.5, 0.5375], ["Si", 0.0003, 0.8328, 0.5373], ["Si", 0.0008, 0.3341, 0.5372], ["C", 0.1667, 0.5, 0.5236], ["C", 0.3333, 0.8333, 0.5236], ["C", 0.1667, 1.0, 0.5236], ["C", 0.3333, 0.3333, 0.5236], ["C", 0.5, 0.6667, 0.5236], ["C", 0.5, 0.1667, 0.5236], ["C", 0.6667, 0.5, 0.5236], ["C", 0.8333, 0.8333, 0.5236], ["C", 0.6667, 1.0, 0.5236], ["C", 0.8333, 0.3333, 0.5236], ["C", 0.0, 0.6667, 0.5236], ["C", 0.0, 0.1667, 0.5236], ["Si", 0.1667, 0.5, 0.4827], ["Si", 0.3333, 0.8333, 0.4827], ["Si", 0.1667, 1.0, 0.4827], ["Si", 0.3333, 0.3333, 0.4827], ["Si", 0.5, 0.6667, 0.4827], ["Si", 0.5, 0.1667, 0.4827], ["Si", 0.6667, 0.5, 0.4827], ["Si", 0.8333, 0.8333, 0.4827], ["Si", 0.6667, 1.0, 0.4827], ["Si", 0.8333, 0.3333, 0.4827], ["Si", 0.0, 0.6667, 0.4827], ["Si", 0.0, 0.1667, 0.4827], ["C", 0.1667, 0.6667, 0.4691], ["C", 0.3333, 0.0, 0.4691], ["C", 0.1667, 0.1667, 0.4691], ["C", 0.3333, 0.5, 0.4691], ["C", 0.5, 0.8333, 0.4691], ["C", 0.5, 0.3333, 0.4691], ["C", 0.6667, 0.6667, 0.4691], ["C", 0.8333, 0.0, 0.4691], ["C", 0.6667, 0.1667, 0.4691], ["C", 0.8333, 0.5, 0.4691], ["C", 0.0, 0.8333, 0.4691], ["C", 0.0, 0.3333, 0.4691], ["Si", 0.1667, 0.6667, 0.4283], ["Si", 0.3333, 0.0, 0.4283], ["Si", 0.1667, 0.1667, 0.4283], ["Si", 0.3333, 0.5, 0.4283], ["Si", 0.5, 0.8333, 0.4283], ["Si", 0.5, 0.3333, 0.4283], ["Si", 0.6667, 0.6667, 0.4283], ["Si", 0.8333, 0.0, 0.4283], ["Si", 0.6667, 0.1667, 0.4283], ["Si", 0.8333, 0.5, 0.4283], ["Si", 0.0, 0.8333, 0.4283], ["Si", 0.0, 0.3333, 0.4283], ["C", 1.0, 0.5, 0.4149], ["C", 0.1667, 0.8333, 0.4149], ["C", 0.0, 0.0, 0.4149], ["C", 0.1667, 0.3333, 0.4149], ["C", 0.3333, 0.6667, 0.4149], ["C", 0.3333, 0.1667, 0.4149], ["C", 0.5, 0.5, 0.4149], ["C", 0.6667, 0.8333, 0.4149], ["C", 0.5, 1.0, 0.4149], ["C", 0.6667, 0.3333, 0.4149], ["C", 0.8333, 0.6667, 0.4149], ["C", 0.8333, 0.1667, 0.4149], ["Si", 1.0, 0.5, 0.374], ["Si", 0.1667, 0.8333, 0.374], ["Si", 0.0, 0.0, 0.374], ["Si", 0.1667, 0.3333, 0.374], ["Si", 0.3333, 0.6667, 0.374], ["Si", 0.3333, 0.1667, 0.374], ["Si", 0.5, 0.5, 0.374], ["Si", 0.6667, 0.8333, 0.374], ["Si", 0.5, 1.0, 0.374], ["Si", 0.6667, 0.3333, 0.374], ["Si", 0.8333, 0.6667, 0.374], ["Si", 0.8333, 0.1667, 0.374], ["C", 0.1667, 0.6667, 0.3604], ["C", 0.3333, 0.0, 0.3604], ["C", 0.1667, 0.1667, 0.3604], ["C", 0.3333, 0.5, 0.3604], ["C", 0.5, 0.8333, 0.3604], ["C", 0.5, 0.3333, 0.3604], ["C", 0.6667, 0.6667, 0.3604], ["C", 0.8333, 0.0, 0.3604], ["C", 0.6667, 0.1667, 0.3604], ["C", 0.8333, 0.5, 0.3604], ["C", 0.0, 0.8333, 0.3604], ["C", 0.0, 0.3333, 0.3604], ["H", 0.1667, 0.6667, 0.3373], ["H", 0.3333, 0.0, 0.3373], ["H", 0.1667, 0.1667, 0.3373], ["H", 0.3333, 0.5, 0.3373], ["H", 0.5, 0.8333, 0.3373], ["H", 0.5, 0.3333, 0.3373], ["H", 0.6667, 0.6667, 0.3373], ["H", 0.8333, 0.0, 0.3373], ["H", 0.6667, 0.1667, 0.3373], ["H", 0.8333, 0.5, 0.3373], ["H", 0.0, 0.8333, 0.3373], ["H", 0.0, 0.3333, 0.3373], ["Si", 0.9991, 0.4982, 0.9976], ["Si", 0.1672, 0.8329, 0.9974], ["Si", 0.9963, 0.993, 0.0005], ["Si", 0.1654, 0.33, 0.9994], ["Si", 0.3292, 0.6653, 0.0005], ["Si", 0.3347, 0.1659, 0.9983], ["Si", 0.4942, 0.501, 0.9992], ["Si", 0.6639, 0.831, 0.01], ["Si", 0.5054, 0.0019, 0.0006], ["Si", 0.6702, 0.329, 0.9999], ["Si", 0.8307, 0.6634, 0.9983], ["Si", 0.8324, 0.1616, 0.0], ["C", 0.1636, 0.6657, 0.0128], ["C", 0.3345, 0.9992, 0.0123], ["C", 0.1654, 0.1628, 0.0128], ["C", 0.33, 0.4986, 0.0137], ["C", 0.497, 0.8311, 0.0148], ["C", 0.5014, 0.3346, 0.012], ["C", 0.6648, 0.6636, 0.0135], ["C", 0.8327, 0.9972, 0.015], ["C", 0.6692, 0.1653, 0.0146], ["C", 0.8336, 0.4992, 0.0126], ["C", 0.9989, 0.8286, 0.0128], ["C", 0.999, 0.3314, 0.0125], ["Si", 0.165, 0.6659, 0.0536], ["Si", 0.3331, 0.0001, 0.0535], ["Si", 0.1669, 0.1658, 0.0538], ["Si", 0.3319, 0.499, 0.0541], ["Si", 0.4985, 0.8329, 0.0557], ["Si", 0.4998, 0.3332, 0.0535], ["Si", 0.6665, 0.6651, 0.0552], ["Si", 0.834, 0.0005, 0.0557], ["Si", 0.6673, 0.1673, 0.0545], ["Si", 0.8343, 0.5002, 0.0536], ["Si", 0.0007, 0.8319, 0.0537], ["Si", 0.9997, 0.3338, 0.0536], ["C", 0.1667, 0.5, 0.0678], ["C", 0.3333, 0.8333, 0.0678], ["C", 0.1667, 1.0, 0.0678], ["C", 0.3333, 0.3333, 0.0678], ["C", 0.5, 0.6667, 0.0678], ["C", 0.5, 0.1667, 0.0678], ["C", 0.6667, 0.5, 0.0678], ["C", 0.8333, 0.8333, 0.0678], ["C", 0.6667, 1.0, 0.0678], ["C", 0.8333, 0.3333, 0.0678], ["C", 0.0, 0.6667, 0.0678], ["C", 0.0, 0.1667, 0.0678], ["Si", 0.1667, 0.5, 0.1087], ["Si", 0.3333, 0.8333, 0.1087], ["Si", 0.1667, 1.0, 0.1087], ["Si", 0.3333, 0.3333, 0.1087], ["Si", 0.5, 0.6667, 0.1087], ["Si", 0.5, 0.1667, 0.1087], ["Si", 0.6667, 0.5, 0.1087], ["Si", 0.8333, 0.8333, 0.1087], ["Si", 0.6667, 1.0, 0.1087], ["Si", 0.8333, 0.3333, 0.1087], ["Si", 0.0, 0.6667, 0.1087], ["Si", 0.0, 0.1667, 0.1087], ["C", 0.1667, 0.6667, 0.1223], ["C", 0.3333, 0.0, 0.1223], ["C", 0.1667, 0.1667, 0.1223], ["C", 0.3333, 0.5, 0.1223], ["C", 0.5, 0.8333, 0.1223], ["C", 0.5, 0.3333, 0.1223], ["C", 0.6667, 0.6667, 0.1223], ["C", 0.8333, 0.0, 0.1223], ["C", 0.6667, 0.1667, 0.1223], ["C", 0.8333, 0.5, 0.1223], ["C", 0.0, 0.8333, 0.1223], ["C", 0.0, 0.3333, 0.1223], ["Si", 0.1667, 0.6667, 0.163], ["Si", 0.3333, 0.0, 0.163], ["Si", 0.1667, 0.1667, 0.163], ["Si", 0.3333, 0.5, 0.163], ["Si", 0.5, 0.8333, 0.163], ["Si", 0.5, 0.3333, 0.163], ["Si", 0.6667, 0.6667, 0.163], ["Si", 0.8333, 0.0, 0.163], ["Si", 0.6667, 0.1667, 0.163], ["Si", 0.8333, 0.5, 0.163], ["Si", 0.0, 0.8333, 0.163], ["Si", 0.0, 0.3333, 0.163], ["C", 1.0, 0.5, 0.1765], ["C", 0.1667, 0.8333, 0.1765], ["C", 0.0, 0.0, 0.1765], ["C", 0.1667, 0.3333, 0.1765], ["C", 0.3333, 0.6667, 0.1765], ["C", 0.3333, 0.1667, 0.1765], ["C", 0.5, 0.5, 0.1765], ["C", 0.6667, 0.8333, 0.1765], ["C", 0.5, 1.0, 0.1765], ["C", 0.6667, 0.3333, 0.1765], ["C", 0.8333, 0.6667, 0.1765], ["C", 0.8333, 0.1667, 0.1765], ["Si", 1.0, 0.5, 0.2173], ["Si", 0.1667, 0.8333, 0.2173], ["Si", 0.0, 0.0, 0.2173], ["Si", 0.1667, 0.3333, 0.2173], ["Si", 0.3333, 0.6667, 0.2173], ["Si", 0.3333, 0.1667, 0.2173], ["Si", 0.5, 0.5, 0.2173], ["Si", 0.6667, 0.8333, 0.2173], ["Si", 0.5, 1.0, 0.2173], ["Si", 0.6667, 0.3333, 0.2173], ["Si", 0.8333, 0.6667, 0.2173], ["Si", 0.8333, 0.1667, 0.2173], ["C", 0.1667, 0.6667, 0.2309], ["C", 0.3333, 0.0, 0.2309], ["C", 0.1667, 0.1667, 0.2309], ["C", 0.3333, 0.5, 0.2309], ["C", 0.5, 0.8333, 0.2309], ["C", 0.5, 0.3333, 0.2309], ["C", 0.6667, 0.6667, 0.2309], ["C", 0.8333, 0.0, 0.2309], ["C", 0.6667, 0.1667, 0.2309], ["C", 0.8333, 0.5, 0.2309], ["C", 0.0, 0.8333, 0.2309], ["C", 0.0, 0.3333, 0.2309], ["H", 0.1667, 0.6667, 0.254], ["H", 0.3333, 0.0, 0.254], ["H", 0.1667, 0.1667, 0.254], ["H", 0.3333, 0.5, 0.254], ["H", 0.5, 0.8333, 0.254], ["H", 0.5, 0.3333, 0.254], ["H", 0.6667, 0.6667, 0.254], ["H", 0.8333, 0.0, 0.254], ["H", 0.6667, 0.1667, 0.254], ["H", 0.8333, 0.5, 0.254], ["H", 0.0, 0.8333, 0.254], ["H", 0.0, 0.3333, 0.254], ["La", 0.0042, 0.6864, 0.6595], ["O", 0.7305, 0.606, 0.8236], ["O", 0.0707, 0.294, 0.9086], ["La", 0.4397, 0.9992, 0.795], ["O", 0.605, 0.2073, 0.7039], ["O", 0.5275, 0.9976, 0.9665], ["La", 0.2019, 0.691, 0.7304], ["O", 0.1906, 0.6673, 0.9078], ["La", 0.562, 0.3853, 0.7944], ["La", 0.5517, 0.3795, 0.936], ["O", 0.6364, 0.8448, 0.6246], ["O", 0.1676, 0.8352, 0.9618], ["O", 0.225, 0.7429, 0.6837], ["O", 0.0482, 0.4636, 0.7574], ["La", 0.3914, 0.8786, 0.9298], ["O", 0.8113, 0.6583, 0.9633], ["La", 0.3328, 0.1213, 0.8624], ["O", 0.2867, 0.5304, 0.7146], ["La", 0.799, 0.4061, 0.73], ["Tm", 0.8397, 0.2482, 0.7876], ["La", 0.8486, 0.2829, 0.9288], ["O", 0.4081, 0.9319, 0.7433], ["O", 0.9258, 0.8809, 0.9076], ["O", 0.3886, 0.7621, 0.8075], ["La", 0.1345, 0.1195, 0.6578], ["O", 0.6769, 0.0376, 0.8046], ["O", 0.8976, 0.858, 0.7904], ["O", 0.7134, 0.8667, 0.8482], ["La", 0.2163, 0.7275, 0.857], ["La", 0.9787, 0.6761, 0.9279], ["O", 0.325, 0.6563, 0.6264], ["O", 0.521, 0.0414, 0.6252], ["O", 0.3514, 0.1679, 0.7785], ["La", 0.2274, 0.5132, 0.7955], ["O", 0.0245, 0.2409, 0.682], ["O", 0.1804, 0.8383, 0.6275], ["O", 0.2012, 0.508, 0.8447], ["O", 0.8313, 0.259, 0.8644], ["La", 0.6401, 0.0229, 0.8626], ["O", 0.8479, 0.16, 0.6246], ["O", 0.944, 0.4687, 0.6901], ["O", 0.6783, 0.3146, 0.9649], ["O", 0.669, 0.5967, 0.6924], ["Tm", 0.8986, 0.6517, 0.7895], ["O", 0.9819, 0.6747, 0.868], ["La", 0.5335, 0.3765, 0.6585], ["La", 0.9023, 0.8503, 0.7324], ["O", 0.6389, 0.2416, 0.7682], ["O", 0.3955, 0.9534, 0.8784], ["La", 0.1142, 0.071, 0.7956], ["O", 0.5063, 0.7379, 0.9174], ["O", 0.4376, 0.5174, 0.7798], ["La", 0.9086, 0.8433, 0.858], ["O", 0.9731, 0.9796, 0.9659], ["La", 0.64, 0.7885, 0.8007], ["La", 0.0531, 0.278, 0.8589], ["Tm", 0.6333, 0.0094, 0.7277], ["O", 0.5088, 0.5204, 0.6279], ["O", 0.8389, 0.1823, 0.7415], ["O", 0.6841, 0.3358, 0.6285], ["O", 0.4915, 0.517, 0.9641], ["O", 0.0208, 0.7319, 0.7488], ["O", 0.3342, 0.6804, 0.9658], ["O", 0.1711, 0.3259, 0.6272], ["O", 0.0478, 0.2566, 0.8016], ["O", 0.7222, 0.5544, 0.7589], ["La", 0.5164, 0.5778, 0.7292], ["O", 0.7659, 0.4473, 0.908], ["O", 0.9809, 0.885, 0.6849], ["O", 0.0064, 0.4997, 0.628], ["O", 0.6522, 0.8231, 0.745], ["O", 0.3391, 0.1736, 0.9629], ["O", 0.9958, 0.4962, 0.962], ["La", 0.433, 0.862, 0.6538], ["O", 0.8259, 0.6662, 0.6272], ["O", 0.6506, 0.956, 0.6848], ["O", 0.1725, 0.3289, 0.9643], ["La", 0.7537, 0.8022, 0.6574], ["O", 0.9687, 0.9729, 0.6259], ["La", 0.7799, 0.4436, 0.8561], ["La", 0.1707, 0.4808, 0.6606], ["La", 0.086, 0.2855, 0.7285], ["O", 0.2173, 0.9221, 0.824], ["O", 0.3459, 0.2779, 0.6967], ["La", 0.1364, 0.1329, 0.933], ["O", 0.355, 0.2589, 0.9027], ["O", 0.1005, 0.0894, 0.8497], ["O", 0.542, 0.2368, 0.8365], ["O", 0.8739, 0.4509, 0.8075], ["O", 0.3392, 0.1812, 0.6288], ["O", 0.7009, 0.0433, 0.9101], ["La", 0.2847, 0.5217, 0.9292], ["La", 0.7345, 0.8774, 0.9362], ["O", 0.8322, 0.1357, 0.9656], ["La", 0.7814, 0.2219, 0.6619], ["La", 0.3677, 0.1304, 0.7287], ["O", 0.1007, 0.0764, 0.7428]]}, "definitions": "The barrier for holes is the channel's valence edge less the insulator's, and that for electrons is the insulator's conduction edge less the channel's. By our own rule, the glass's valence edge passes over one filled level for every 20 anions, which in oxides usually puts it 0.2 to 0.7 eV under the highest, and with nitrogen can put it further. Its conduction edge passes over up to as many empty levels that are spread over fewer than ten atoms.", "notes_on_the_results": {"caveats": ["Half or more of this design's stacks partly crystallised, so its mean barriers aren't those of a wholly amorphous insulator."]}, "run_times": ["r²SCAN and HSE06 on the channel's crystal in our DFT code (8 atoms): 8 s on 16 vCPUs (Intel Xeon).", "melt, quench and vibrations of the glass with PET-MAD, 6 runs (95 atoms): 990 to 1,668 s each on 4 vCPUs (AMD EPYC, Intel Xeon).", "r²SCAN relaxation of the glass in our DFT code, 6 runs (95 atoms): 172 to 1,456 s each on 16 vCPUs (AMD EPYC, Intel Xeon).", "levels of the glass in our DFT code, once with HSE06 and twice with dielectric-dependent PBE0, 6 runs (95 atoms): 275 to 495 s each on 16 vCPUs (AMD EPYC, Intel Xeon).", "melt and quench of the insulator on the channel with PET-MAD, 10 runs (265 atoms): 951 to 2,254 s each on 16 vCPUs (AMD EPYC, Intel Xeon).", "r²SCAN relaxation of the stack in our DFT code, 10 runs (361 atoms): 263 to 1,034 s each on 16 vCPUs (AMD EPYC, Intel Xeon)."]}